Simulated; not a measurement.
{"molecule": "Si(NEt2)", "what": "The cross section and rate for the ionisation of (diethylamido)silicon by electrons, with its polarisability, in the gas", "formula": "C4H10NSi", "ligands": {"NEt2": "diethylamido"}, "about": "Each species is calculated as one molecule in vacuum, in its lowest form found. Molecules are chosen to fill series, and some have never been made.", "series": ["The ions of M(NEt2), in the gas", "The ions of SiX, in the gas", "The ions of SiHₙ(NEt2), in the gas", "The ions of SiMeₙ(NEt2), in the gas", "The ions of SiFₙ(NEt2), in the gas", "The ions of SiClₙ(NEt2), in the gas", "The ions of Si(NEt2)(OMe)ₙ, in the gas"], "method": {"structure": "The lowest form found of the neutral, a doublet, from starts that the learned potential OrbMol-v2 proposed. It was relaxed in ωB97X-D3(BJ), in PySCF.", "cross_section": "The binary-encounter-Bethe (BEB) model of Kim and Rudd (Phys. Rev. A 50, 3954), a formula with no fitted constant, on the binding and kinetic energies of Hartree–Fock orbitals from PySCF 2.15.1. Those are in def2-TZVP. The level with the largest share (96%) of the orbital that ωB97X-D3(BJ)'s ion lacks is moved to ωB97M-V's vertical ionisation energy, as is any that lies above that, and the others keep Hartree–Fock's energies, which are often too deep. The rates depend strongly on those levels, so they're rougher than the peak. It's the total over all the ions that a collision gives, but leaves out excitation followed by autoionisation. Orbitals of like energies are listed together. Atoms beyond Ne have that basis uncontracted, and SBKJC core potentials, after Huo and Kim (Chem. Phys. Lett. 319, 576). Ionisation from those cores is left out.", "on_G₀W₀'s_levels": "The same sum, on ωB97X-D3(BJ)'s orbitals in that basis, with their binding energies from PySCF's G₀W₀ (density-fitted, by analytic continuation), and with no level moved. Each estimates a band of the photoelectron spectrum, without spin–orbit coupling, though beyond about 20 eV a real band often breaks up into satellites. Levels that DFT puts deeper than 40 eV only keep DFT's energies, and are marked so. A level's make-up is Löwdin's, in the free atoms' orbitals. Each spin has levels of its own, which only roughly stand for the ion's multiplets.", "dipole_and_polarisability": "ωB97M-V without its VV10 term, in PySCF, with all electrons in x2c-TZVPPall and diffuse functions. The polarisability is the electronic part alone, from the dipole in small static fields."}, "checks_against_measurements": ["On 13 measured peak cross sections of main-group molecules (etchants, CO2 and halides of Si, Ga, Ge and Sn), BEB on Hartree–Fock's levels is off by a mean of 1.54 Å² (20.6%), and it misses the limits that were set beforehand (20% in values, 50% in their differences, and 85% of those with the right sign). Its mean signed error is -9.8%, and its largest is 3.71 Å². Its differences between related molecules are 38% off, and 10 of the 11 that are clearly not zero have the right sign. On those 13, BEB on G₀W₀'s levels is off by 22.7%, and misses the limits too. On 7 more (alcohols, oxides of nitrogen and C2H2), which are too few to judge, the two are off by 12.5% and 20.6%, or 16.1% and 19.5% with a rough value for SiMe4.", "The rates, and the cross sections away from the peak, aren't checked.", "On 240 measured photoelectron bands up to 20 eV, of 50 small closed-shell molecules with no metal (matched in order), G₀W₀ is off by a mean of 0.24 eV (1.6%) and at most 1.0 eV, which passes the limit of 3% that was set beforehand. On 58 measured first bands of closed shells, many with heavy atoms, G₀W₀ is off by a mean of 0.15 eV (1.3%) and at most 0.5 eV, which passes the limit of 3% that was set beforehand. Radicals' aren't checked.", "On 16 measured polarisabilities (of hydrides, halides, three metallocenes and OsO4), ωB97M-V is off by a mean of 0.31 Å³ (3.6%), which passes the limit of 6% that was set beforehand, as do its trends. It had no case like this one, so this counts as unchecked."], "vertical_ionisation_energy_eV": {"ωB97M-V": 6.16, "PBE0-D3(BJ)": 6.43, "r²SCAN-D4": 6.47, "B2GP-PLYP-D3(BJ)": 6.26, "CCSD(T)": 6.32}, "Hartree–Fock_orbitals_[binding_eV,kinetic_eV,electrons]": [[7.0, 13.5, 1, "moved to the ionisation energy"], [10.0, 17.4, 1], [10.1, 37.8, 1], [10.3, 39.8, 1], [11.1, 24.3, 1], [13.2, 28.8, 2], [13.3, 33.0, 2], [14.1, 29.0, 2], [14.2, 32.7, 2], [14.8, 27.3, 2], [15.7, 31.3, 4], [16.4, 25.8, 2], [17.7, 27.7, 2], [18.9, 27.1, 2], [21.6, 36.1, 2], [23.7, 34.9, 2], [26.7, 37.8, 2], [28.0, 36.6, 2], [32.9, 45.4, 2], [305.9, 435.9, 8], [423.4, 601.9, 2]], "BEB_cross_section_Å²": {"8 eV": 0.648, "10 eV": 1.25, "12 eV": 2.13, "15 eV": 3.68, "20 eV": 7.15, "30 eV": 12.1, "50 eV": 16.0, "70 eV": 16.6, "100 eV": 15.9, "200 eV": 12.3, "500 eV": 7.09, "1000 eV": 4.27}, "its_peak": {"eV": 68, "Å²": 16.6}, "BEB_rate_coefficient_for_Maxwellian_electrons_m³_per_s": {"kT = 2 eV": {"value": 1.6e-15, "with_the_methods'_highest_and_lowest_ionisation_energies": [1.3e-15, 1.6e-15]}, "kT = 3 eV": {"value": 7.2e-15, "with_the_methods'_highest_and_lowest_ionisation_energies": [6.4e-15, 7.2e-15]}, "kT = 5 eV": {"value": 3.1e-14, "with_the_methods'_highest_and_lowest_ionisation_energies": [3e-14, 3.1e-14]}, "kT = 10 eV": {"value": 1.3e-13, "with_the_methods'_highest_and_lowest_ionisation_energies": [1.3e-13, 1.3e-13]}}, "on_G₀W₀'s_levels": {"G₀W₀_levels_[binding_eV,kinetic_eV,electrons,make-up]": [[6.6, 13.9, 1, "95% Si 3p"], [9.4, 39.1, 2, "60% N 2p"], [9.9, 21.8, 1, "47% Si 3s, 26% Si 3p"], [10.6, 26.5, 1, "36% Si 3s, 24% Si 3p"], [12.6, 28.7, 2, "46% C 2p, 42% H 1s"], [12.6, 33.3, 2, "50% C 2p, 39% H 1s"], [13.3, 32.9, 2, "72% C 2p"], [13.4, 29.8, 2, "51% C 2p, 41% H 1s"], [14.0, 27.8, 2, "52% C 2p, 34% H 1s"], [14.6, 30.0, 2, "67% C 2p, 24% H 1s"], [14.7, 33.9, 2, "59% C 2p, 20% N 2p"], [15.3, 25.9, 2, "53% C 2p, 26% H 1s"], [16.4, 28.3, 2, "56% C 2p, 20% H 1s"], [17.3, 27.2, 2, "42% C 2p, 25% N 2p"], [19.4, 36.7, 2, "28% H 1s, 26% C 2s"], [21.2, 35.9, 2, "36% C 2s, 31% H 1s"], [23.4, 38.8, 2, "42% C 2s, 25% H 1s"], [24.5, 37.6, 2, "58% C 2s, 26% H 1s"], [28.0, 46.0, 2, "42% N 2s, 27% C 2s"], [280.0, 435.5, 8, "99% C 1s", "DFT's"], [392.4, 601.4, 2, "100% N 1s", "DFT's"]], "BEB_cross_section_Å²": {"8 eV": 0.429, "10 eV": 1.05, "12 eV": 2.0, "15 eV": 3.92, "20 eV": 7.93, "30 eV": 13.5, "50 eV": 17.6, "70 eV": 18.1, "100 eV": 17.3, "200 eV": 13.3, "500 eV": 7.65, "1000 eV": 4.6}, "its_peak": {"eV": 67, "Å²": 18.1}, "BEB_rate_coefficient_for_Maxwellian_electrons_m³_per_s": {"kT = 2 eV": 1.3e-15, "kT = 3 eV": 6.9e-15, "kT = 5 eV": 3.3e-14, "kT = 10 eV": 1.4e-13}, "agreement": "Its first level, at 6.56 eV, is 6% above ωB97M-V's vertical ionisation energy. Its peak is 9% above that on Hartree–Fock's levels, and its rate at kT = 3 eV is 5% below theirs."}, "in_ωB97M-V": {"dipole_moment_D": 2.35, "mean_polarisability_Å³": 14.6}, "atoms_in_ωB97X-D3(BJ)_Å": "Si 0.000 0.000 0.000; C -1.285 -1.990 3.054; C -1.717 -1.252 1.790; N -0.874 -0.097 1.461; C -0.836 0.973 2.465; C -2.195 1.612 2.736; H -0.228 -2.291 2.985; H -1.408 -1.372 3.958; H -1.895 -2.897 3.190; H -1.674 -1.936 0.929; H -2.770 -0.932 1.882; H -0.406 0.587 3.406; H -0.135 1.737 2.093; H -2.645 1.980 1.800; H -2.900 0.907 3.203; H -2.081 2.466 3.422", "run_times": ["ωB97X-D3(BJ) relaxations of a neutral species, with its vibrations, and its single points in four functionals and with spin–orbit coupling, and its ions at that structure, its Hartree–Fock orbitals and its dipole in small fields, in PySCF (16 atoms): 810 s on 8 vCPUs (AMD EPYC).", "ωB97X-D3(BJ) single points of a neutral and its cation, with the neutral's Hartree–Fock orbitals and G0W0 levels, in PySCF (16 atoms): 86 s on 4 vCPUs (AMD EPYC)."]}